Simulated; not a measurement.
{"formula": "Ag2HgI4", "space_group": "P-42m", "property": "point defect", "of": {"defect": "Li on Hg's site"}, "method": {"name": "DD-RSH-CAM supercell at one k-point, with the atoms held where r²SCAN+rVV10 left them after a search in PBEsol, and corrected for its size", "program": "VASP 6.6.1, with our DFT code for the band gap and the permittivities, and pydefect 0.10.1 for the correction", "known_error": "Four deep acceptors' levels were 0.4 to 1.2 eV deeper than measured."}, "notes": ["Charges from +1 to −1 were calculated, in a supercell of 56 atoms whose images lie 12.7 Å apart. There, at one mean-value k-point, away from Γ, VASP relaxed eight defect structures with PBEsol, and then, with r²SCAN+rVV10, the best at each charge that the defect held. A relaxation stops, often at its first step in the second functional, once it is predicted to gain under 4 meV more in the first or 8 meV in the second, and that gain is counted. One that runs out of steps may have up to 50 meV left. The size correction (after Kumagai and Oba) uses a static permittivity of 8.7 to 9.2 by axis.", "Only the nearest neighbours are listed, so longer bonds may be left out.", "The remaining notes are on the crystal's structure and ground state.", "r²SCAN+rVV10 puts Cu's and Ag's filled d levels too high, so such a compound's gap is typically 1 to 2 eV too narrow, and can close.", "With spin–orbit coupling a gap in r²SCAN+rVV10 is usually too narrow, so it needn't be nearer the real one than the gap without."], "caution": "Some of these results are doubtful; see the notes after them.", "values": {"host_band_gap_eV": 2.85, "stable_charges": [0, -1], "further_charges_may_be_stable": true, "transition_levels": [{"charges": "0/-1", "above_valence_band_eV": 0.24, "below_conduction_band_eV": 2.61}]}, "structure": {"cell": {"a": 6.369, "c": 6.322}, "sites": [["Ag", "2e", 0.5, 0, 0], ["Hg", "1b", 0.5, 0.5, 0.5], ["I", "4n", 0.2319, 0.2319, 0.2668]], "relaxed_in": "r²SCAN+rVV10", "starting_structure": "a calculated one from the Materials Project"}, "ground_state": {"method": "r²SCAN+rVV10", "program": "our DFT code", "energy_above_hull_meV_per_atom": 9, "magnetic_order": "none"}, "notes_on_the_results": {"notes": ["VASP then ran DD-RSH-CAM on two of the defect's structures and on the perfect cell, with the atoms held. Those are the states that were stable in r²SCAN or might become so, and the hybrid hasn't tested any other charge. The valence-band top is the perfect cell's highest level, moved by r²SCAN's step from its k-point to the true top, and the gap of 2.9 eV is DD-RSH-CAM's by our DFT code. These values leave out spin–orbit coupling, which narrows the ground state's gap by 0.22 eV. DD-RSH-CAM's share of exact exchange falls from 100% at short range to 19% at long range, which is the inverse of the crystal's electronic permittivity, and is half way between at 0.4 Å.", "As the Fermi level rises through the gap, the defect's charge goes from 0 to −1. (0/−1) lies 0.24 eV above the valence-band top and 2.61 eV below the conduction-band bottom. No positive state was found to be stable in the gap (but no starting structure put a second hole into the first one's distortion).", "Counting from the valence-band top, the study from r²SCAN+rVV10's energies, in HSE06's gap of 2.0 eV, has (0/−1) at 0.05 eV. That puts (0/−1) 1.98 eV below HSE06's conduction-band bottom. That study's energy at a charge of 0 isn't plain r²SCAN's, whose self-interaction tends to spread a carrier. The trapped hole's energy is taken from its orbital, as calculated in the same structure without that carrier.", "At a charge of −1, it has 4 I at 2.76 Å, where Hg had 4 I at 2.83 Å. At a charge of 0, with one unpaired electron and 71% of the atoms' spin on two I, it has 4 I at 2.64 to 2.85 Å, where Hg had 4 I at 2.83 Å, and lies 0.6 Å off the site.", "Another form of this crystal is 4 meV per atom lower, so this one may be unstable to a distortion that this supercell can't hold."]}, "run_times": {"this_property": ["Our DFT code, r²SCAN DFPT permittivity and Born charges with their ground state (7 atoms, 5×5×5 k-mesh, further k-points of its own for the field's response): 89 s on 4 vCPUs (Intel Xeon 6975P-C).", "Our DFT code, RPA@r²SCAN dielectric matrix at one q-point with its ground state (7 atoms, 2 k-points, 1,070 empty bands, 150 eV screening cutoff): 22 s on 16 vCPUs (Intel Xeon).", "Our DFT code, DD-RSH-CAM single point (7 atoms, 54 k-points): 48 s on 16 vCPUs (AMD EPYC).", "Our DFT code, DD-RSH-CAM's screened stand-in single point with band energies (7 atoms, 54 k-points, bands at 2 k-points): 1.7 min on 16 vCPUs (Intel Xeon).", "Our DFT code, r²SCAN single point, 2 runs (7 atoms): 8 s (36 k-points) and 16 s (150 k-points) on 4 vCPUs (AMD EPYC).", "Our DFT code, r²SCAN single point with band energies, 2 runs (7 atoms, 36 k-points): 8 s (bands at 3 k-points) and 19 s (bands at 46 k-points) on 4 vCPUs (AMD EPYC).", "Our DFT code, HSE06 single point with band energies (7 atoms, 54 k-points, bands at 2 k-points): 78 s on 16 vCPUs (Intel Xeon).", "Our DFT code, r²SCAN single point with band energies (7 atoms, 5×5×5 k-mesh, bands at 4 k-points): 14 s on 4 vCPUs (Intel Xeon).", "Our DFT code, r²SCAN DFPT Γ-point phonons, permittivity and Born charges with their ground state (7 atoms, 5×5×5 k-mesh, further k-points of its own for the field's response): 60 s on 16 vCPUs (Intel Xeon).", "pydefect, finite-size charge corrections, 11 runs: 2 to 4 s each on 4 vCPUs, summing to 26 s.", "Its runs, timed or not, include those on the perfect crystal, and the semilocal search for the defect's structures."]}}